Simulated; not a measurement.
{"formula": "Cd2ZnTe2Se", "space_group": "Cmc2_1", "property": "relaxed structure and formation energy", "method": {"name": "r²SCAN+rVV10", "program": "dft", "known_error": "On compounds with a large volume per atom in our tests, it missed measured formation enthalpies by 0.06 eV per atom and volumes by 1.7% on average. Its competing phases and elements may have used any of our builds. Put on one zero, their energies agreed within 0.13 meV per atom in nine of ten, but about one magnetic run in fifty ended in another state."}, "notes": ["A learned potential took the relaxation's first steps, and DFT finished it. No distortion of lower symmetry was looked for, except any that an order of spins or orbitals brings, so the crystal may be unstable against one.", "The values with spin–orbit coupling rest on a further run, with no atom moved. All the others leave it out.", "The hull is built from a list of measured and predicted phases of these elements, in the same method. Most of those were relaxed by a learned potential and then loosely by DFT, which in a few left the potential's cell as it was.", "Our list of phases has no other structure of this formula, so none was compared.", "The gap in r²SCAN+rVV10 is typically 20 to 30% too narrow, by our tests.", "With spin–orbit coupling a gap in r²SCAN+rVV10 is usually too narrow, so it needn't be nearer the real one than the gap without."], "structure": {"cell": {"a": 13.283, "b": 7.594, "c": 7.158}, "sites": [["Cd", "8b", 0.1564, 0.1779, 0], ["Zn", "4a", 0, 0.3558, 0.4768], ["Te", "8b", 0.1562, 0.1794, 0.6063], ["Se", "4a", 0, 0.3562, 0.1321]], "relaxed_in": "r²SCAN+rVV10", "before_relaxation": {"source": "a calculated one from the Alexandria database", "space_group": "Cmc2_1", "cell": {"a": 13.476, "b": 7.716, "c": 7.271}, "sites": [["Cd", "8b", 0.157, 0.1773, 0], ["Zn", "4a", 0, 0.3549, 0.4786], ["Te", "8b", 0.1564, 0.1788, 0.6073], ["Se", "4a", 0, 0.3554, 0.1321]]}}, "values": {"formation_energy_eV_per_atom": -0.591, "energy_above_hull_meV_per_atom": 30, "cohesive_energy_eV_per_atom": 2.6, "band_gap_eV": 1.32, "gap_is_direct": true, "least_direct_gap_eV": 1.32, "density_g_per_cm3": 5.74, "volume_Å3_per_atom": 30.08, "magnetic_order": "none", "formation_energy_with_spin_orbit_eV_per_atom": -0.585, "band_gap_with_spin_orbit_eV": 1.12, "least_direct_gap_with_spin_orbit_eV": 1.12, "dimensions_of_bonding": 3, "is_polar": true, "nearest_neighbours_Å": {"Zn–Se": 2.45, "Zn–Te": 2.64, "Cd–Se": 2.65}, "neighbours": {"Cd": "1 Se at 2.65 Å and 3 Te at 2.82 Å [CdSeTe₃ tetrahedron, angles 106 to 114°]", "Zn": "2 Se at 2.45 and 2.47 Å and 2 Te at 2.64 Å [ZnSe₂Te₂ tetrahedron, angles 104 to 117°]", "Te": "1 Zn at 2.64 Å and 3 Cd at 2.82 Å", "Se": "2 Zn at 2.45 and 2.47 Å and 2 Cd at 2.65 Å"}, "lowest_mixture_of_other_formulas": [{"formula": "CdTe", "space_group": "F-43m", "share_of_atoms": 0.667, "formation_energy_eV_per_atom": -0.517, "structure_is_from": "the Materials Project"}, {"formula": "ZnSe", "space_group": "F-43m", "share_of_atoms": 0.333, "formation_energy_eV_per_atom": -0.828, "structure_is_from": "the Materials Project"}], "energy_above_that_mixture_meV_per_atom": 30}, "notes_on_the_results": {"notes": ["Through its 3 Te and 1 Se, Cd shares corners with 7 Cd (Cd–Se/Te–Cd 103 to 107°) and 5 Zn. Through its 2 Te and 2 Se, Zn shares corners with 10 Cd and 2 Zn (Zn–Se–Zn 117°).", "The formation energy is relative to hcp Cd, hcp Zn, trigonal Te and trigonal Se.", "No moments survive from a start with parallel spins.", "The band gap is direct, at Γ."]}, "run_times": {"relaxation_and_ground_state": ["The learned potential PET-MAD, first guess at the structure, which DFT may not use (12 atoms): 9 s on 4 vCPUs (AMD EPYC).", "r²SCAN+rVV10 single point, 3 runs (12 atoms): from 16 s (16 k-points) to 98 s (120 k-points) on 4 vCPUs, summing to 2.4 min.", "r²SCAN+rVV10 relaxation (12 atoms, 36 k-points, 5 steps): 36 s on 4 vCPUs (Intel Xeon 6975P-C).", "r²SCAN+rVV10 single point with band energies, 2 runs (12 atoms, 36 k-points): 23 s (bands at 4 k-points) and 73 s (bands at 51 k-points) on 4 vCPUs (Intel Xeon Platinum 8488C).", "r²SCAN+rVV10+SOC single point with band energies (12 atoms, 16 k-points, bands at 9 k-points): 63 s on 4 vCPUs (Intel Xeon 6975P-C).", "r²SCAN+rVV10+SOC single point with band energies (12 atoms, 16 k-points, with a search for the band edges over many further k-points): 4 s on one H100 GPU.", "Together these used 23 vCPU-minutes and 4 s of an H100."]}}